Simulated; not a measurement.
{"formula": "GaCrV3Se8", "space_group": "R3m", "property": "band gap", "method": {"name": "HSE06, without phonons or spin–orbit coupling", "program": "dft", "known_error": "In our tests on 44 magnetic insulators of 3d metals, HSE06 missed the measured gap, mostly an edge of absorption, by 0.7 eV on average, and was usually too wide."}, "notes": ["The least direct gap is taken within one spin.", "HSE06's band edges were sought on its k-mesh, at points where the ground state's bands lie at or near their edges, and where its own levels pointed to a narrower gap. So a place that symmetry doesn't fix is usually taken from those bands, and is only rough.", "HSE06 can open a false gap in a magnetic chalcogenide, pnictide or intermetallic compound of V, Cr, Fe, Co or Ni that is really a metal, or make a real gap far too wide: in one of our tests three times the measured one.", "Coordinates of k are in the reciprocal axes of the conventional cell.", "The remaining notes are on the crystal's structure and ground state.", "r²SCAN can choose the wrong magnetic order, or give one to a crystal that really has none."], "caution": "The crystal's structure or ground state is in some doubt; see the notes after the results.", "structure": {"cell": {"a": 7.292, "c": 18.063}, "sites": [["Ga", "3a", 0, 0, 0], ["Cr", "3a", 0, 0, 0.3761], ["V", "9b", 0.1896, 0.8104, 0.2012], ["Se", "3a", 0, 0, 0.1347], ["Se", "3a", 0, 0, 0.6253], ["Se", "9b", 0.1641, 0.8359, 0.4531], ["Se", "9b", 0.178, 0.822, 0.9501]], "relaxed_in": "r²SCAN", "starting_structure": "a calculated one from the Alexandria database"}, "values": {"band_gap_eV": 0.58, "gap_type": "indirect, but nearly direct", "valence_top_at": "near k = (0, 0, 0.67)", "conduction_bottom_at": "zone-boundary point k = (0, 0, 1.5)", "least_direct_gap_eV": 0.59, "least_direct_gap_at": "near k = (0, 0.01, 1.02)"}, "ground_state": {"method": "r²SCAN", "program": "dft", "energy_above_hull_meV_per_atom": 0, "band_gap_eV": 0.12, "magnetic_order": "ferromagnetic"}, "notes_on_the_results": {"notes": ["At their nearest, the two edges' k-points lie 0.29 Å⁻¹ apart.", "Both edges belong to the majority spin.", "The remaining notes are on the crystal's structure and ground state.", "Calculated moments can open a gap as narrow as this crystal's in one that is really a metal, as r²SCAN's do in TaSe₂, though a real gap may also be wider."]}, "run_times": {"this_property": ["HSE06 single point with band energies, 4 runs (13 atoms, 3×3×3 k-mesh, spin-polarised): from 94 s (bands at 6 k-points) to 1.8 min (bands at 7 k-points) on 16 vCPUs (AMD EPYC), summing to 6.7 min.", "PBEsol+U single point, 6 runs (13 atoms, 2×2×2 k-mesh, spin-polarised): 8 to 20 s each on 4 vCPUs (AMD EPYC), summing to 77 s.", "PBEsol+U search for the lowest filling of the orbitals (13 atoms, 2×2×2 k-mesh, spin-polarised, light settings): 73 s on 4 vCPUs (AMD EPYC).", "PBEsol+U single point, 2 runs (13 atoms, 2×2×2 k-mesh, spin-polarised): 16 to 17 s each on 4 vCPUs (AMD EPYC).", "HSE06 single point with band energies (13 atoms, 3×3×3 k-mesh, bands at 5 k-points, spin-polarised): 3.8 min on 16 vCPUs (AMD EPYC).", "Together these used 3.0 vCPU-hours."]}}